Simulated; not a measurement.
{"material": "amorphous Ta₀.₆Si₀.₄O₂.₃ on Si", "family": "amorphous insulators on silicon, germanium and other cubic channels", "design": {"channel": "Si", "host": "Ta", "guest": "Si", "share": 0.4, "nitrogen": 0}, "what": "one periodic stack of amorphous Ta₀.₆Si₀.₄O₂.₃ and Si(001), with two interfaces", "formula": "Ta20O92Si101", "method": "A stack is periodic, with two abrupt interfaces on Si(001), and has no native oxide, interlayer, hydrogen or fixed charge. The insulator has just enough extra anions to take the electrons of the faces' cut bonds. The insulator was melted and quenched between the faces by the learned potential PET-MAD, with every mass set to 25 u, under restraints that keep the channel whole, its back bonds free of anions, the anions apart and the film unpolarised. Then r²SCAN relaxed it for up to about eight steps at one k-point, with the channel's inner planes held, and lined up the two sides by the potentials at their atoms. The insulator's edges are medians over 6 cells of the glass alone, which PET-MAD quenched and r²SCAN relaxed. They are from PBE0 with 1/ε∞ of exact exchange, in one snapshot of PET-MAD's zero-point and 300 K vibrations. The channel's edges are HSE06's at r²SCAN's lattice, with the valence edge raised as spin–orbit coupling raises r²SCAN's. The code is our DFT code, but for the channel's lattice and spin–orbit shift and the glass's ε∞, which are VASP's.", "check_against_measurements": {"summary": "This method failed its check, against internal photoemission from one group on 12 channels and photoemission from seven groups on silicon. Between channels, a change in the insulator's conduction edge over the channel's valence edge was 0.68 eV off (root mean square), where 0.5 was allowed and predicting no change gives 0.70. A change of insulator was 0.69 eV off for electrons, against 0.64, and 0.87 for holes, against 0.92. Without silica, both were about twice as far off as predicting no change. Against internal photoemission, the conduction edges of insulators other than silica lay 0.5 eV too low on silicon, on average, and 0.5 eV too high on germanium. Barriers for holes were 0.7 eV too high on average, and Al₂O₃'s and HfO₂'s on silicon 0.9 to 2.3 eV too high. Nine of the alloy channels weren't compared, SiGe among them. The channel's gap, which the barrier for electrons subtracts, is unchecked, as are the density, the permittivity and the bonds.", "properties": {}}, "caveats": ["The potential feels no long-range field, and it sets where the ions near the interface end up, and so the interface's dipole. Melting eight pairs again in r²SCAN moved their mean barriers by up to 0.7 eV, and the standard errors leave that out.", "A stack has a gap if r²SCAN gives it over 0.3 eV at its one k-point. The others are averaged in, and the mean is unsound if they are the majority.", "By our own rule, a cell is partly crystallised if its cations' strongest Bragg peak is over half a perfect crystal's. Glassy ones have 0.15 to 0.4 of it, and some lie between.", "The hybrid's gaps of these glasses can miss those of real films by about 2 eV either way. Silica's is 9.9 eV against a measured 8.9 (Afanas'ev and Stesmans, 2000)."], "against_photoemission": "This very pair wasn't compared. In the check's Ta₂O₅ on Si, the barrier for holes is 0.53 eV above one group's measured value. This design may miss by another amount.", "this_stack": {"electron_barrier_ev": 0.838, "hole_barrier_ev": 4.424, "r2scan_gap_at_one_k_point_ev": 1.018}, "mean_of_all_stacks": {"electron_barrier_ev": 0.923, "hole_barrier_ev": 4.34, "percent_with_a_gap": 60.0}, "partly_crystallised": false, "strongest_bragg_peak_of_the_cations": 0.211, "mean_atom_of_the_channel_faces": {"bonds_to_insulator_anions": 2.062, "bonds_to_insulator_cations": 0.0, "bonds_along_the_face": 0.0, "share_with_under_four_bonds": 0.0}, "largest_force_left_ev_angstrom": 0.305, "quench_ps": 13.8, "structure_from_learned_potential": {"lattice_angstrom": [[10.88, 0.0, 0.0], [0.0, 10.88, 0.0], [0.0, 0.0, 31.185]], "sites_fractional": [["Si", 0.979, 0.981, 0.4353], ["Si", 0.2657, 0.2645, 0.4315], ["Si", 0.9952, 0.5137, 0.4284], ["Si", 0.2165, 0.7063, 0.4335], ["Si", 0.5078, 0.0208, 0.4397], ["Si", 0.7253, 0.2206, 0.4399], ["Si", 0.4665, 0.4814, 0.4341], ["Si", 0.7676, 0.7734, 0.4398], ["Si", 0.1157, 0.3692, 0.391], ["Si", 0.3752, 0.1214, 0.3915], ["Si", 0.1268, 0.8733, 0.3951], ["Si", 0.3675, 0.6205, 0.3887], ["Si", 0.6251, 0.374, 0.3972], ["Si", 0.8682, 0.1226, 0.3935], ["Si", 0.6172, 0.8752, 0.397], ["Si", 0.8595, 0.6311, 0.3903], ["Si", 0.9936, 0.2442, 0.3487], ["Si", 0.2489, 0.9965, 0.3497], ["Si", 0.9983, 0.7517, 0.3494], ["Si", 0.2432, 0.4936, 0.3471], ["Si", 0.5014, 0.2513, 0.3498], ["Si", 0.7447, 0.9949, 0.35], ["Si", 0.4989, 0.7506, 0.3501], ["Si", 0.743, 0.4964, 0.3496], ["Si", 0.125, 0.125, 0.3053], ["Si", 0.375, 0.375, 0.3053], ["Si", 0.125, 0.625, 0.3053], ["Si", 0.375, 0.875, 0.3053], ["Si", 0.625, 0.125, 0.3053], ["Si", 0.875, 0.375, 0.3053], ["Si", 0.625, 0.625, 0.3053], ["Si", 0.875, 0.875, 0.3053], ["Si", 0.0, 0.0, 0.2617], ["Si", 0.25, 0.25, 0.2617], ["Si", 0.0, 0.5, 0.2617], ["Si", 0.25, 0.75, 0.2617], ["Si", 0.5, 0.0, 0.2617], ["Si", 0.75, 0.25, 0.2617], ["Si", 0.5, 0.5, 0.2617], ["Si", 0.75, 0.75, 0.2617], ["Si", 0.125, 0.375, 0.218], ["Si", 0.375, 0.125, 0.218], ["Si", 0.125, 0.875, 0.218], ["Si", 0.375, 0.625, 0.218], ["Si", 0.625, 0.375, 0.218], ["Si", 0.875, 0.125, 0.218], ["Si", 0.625, 0.875, 0.218], ["Si", 0.875, 0.625, 0.218], ["Si", 0.0, 0.25, 0.1744], ["Si", 0.25, 0.0, 0.1744], ["Si", 0.0, 0.75, 0.1744], ["Si", 0.25, 0.5, 0.1744], ["Si", 0.5, 0.25, 0.1744], ["Si", 0.75, 0.0, 0.1744], ["Si", 0.5, 0.75, 0.1744], ["Si", 0.75, 0.5, 0.1744], ["Si", 0.125, 0.125, 0.1308], ["Si", 0.375, 0.375, 0.1308], ["Si", 0.125, 0.625, 0.1308], ["Si", 0.375, 0.875, 0.1308], ["Si", 0.625, 0.125, 0.1308], ["Si", 0.875, 0.375, 0.1308], ["Si", 0.625, 0.625, 0.1308], ["Si", 0.875, 0.875, 0.1308], ["Si", 0.0047, 0.9936, 0.0845], ["Si", 0.2541, 0.2457, 0.0865], ["Si", 0.0013, 0.5013, 0.0871], ["Si", 0.2549, 0.7453, 0.0864], ["Si", 0.5029, 0.9981, 0.0872], ["Si", 0.751, 0.2491, 0.0883], ["Si", 0.5041, 0.4972, 0.0855], ["Si", 0.7562, 0.7447, 0.0863], ["Si", 0.129, 0.3739, 0.0452], ["Si", 0.3869, 0.1284, 0.0419], ["Si", 0.1386, 0.8684, 0.0394], ["Si", 0.3786, 0.6193, 0.0412], ["Si", 0.6386, 0.3783, 0.0422], ["Si", 0.8727, 0.1226, 0.0448], ["Si", 0.6296, 0.8702, 0.0443], ["Si", 0.8826, 0.6239, 0.042], ["Si", 0.9798, 0.2705, 0.0058], ["Si", 0.2968, 0.9759, 0.9993], ["Si", 0.0902, 0.7371, 0.9803], ["Si", 0.2395, 0.5028, 0.9984], ["Si", 0.5359, 0.2334, 0.9994], ["Si", 0.7279, 0.0183, 0.0013], ["Si", 0.4945, 0.76, 0.9996], ["Si", 0.7845, 0.4806, 0.9961], ["O", 0.8746, 0.8776, 0.4455], ["O", 0.2104, 0.2315, 0.5631], ["O", 0.843, 0.5965, 0.7268], ["O", 0.453, 0.5763, 0.8163], ["O", 0.7661, 0.9773, 0.5831], ["Si", 0.8962, 0.3616, 0.5056], ["O", 0.5942, 0.9111, 0.5353], ["O", 0.4076, 0.0931, 0.5568], ["O", 0.2008, 0.6379, 0.5686], ["O", 0.3663, 0.2856, 0.7396], ["O", 0.4014, 0.8725, 0.9867], ["Si", 0.1935, 0.2468, 0.873], ["O", 0.0969, 0.6181, 0.4385], ["O", 0.079, 0.2997, 0.8993], ["Si", 0.0537, 0.8369, 0.6579], ["O", 0.3965, 0.2914, 0.6103], ["O", 0.838, 0.4147, 0.5495], ["Ta", 0.9793, 0.8649, 0.8156], ["Ta", 0.3475, 0.5914, 0.5229], ["O", 0.0457, 0.8347, 0.8728], ["Si", 0.1764, 0.3063, 0.5197], ["O", 0.0206, 0.9952, 0.9312], ["O", 0.3979, 0.1528, 0.8154], ["O", 0.1417, 0.1012, 0.8801], ["O", 0.7768, 0.9524, 0.9565], ["O", 0.3037, 0.4444, 0.9553], ["O", 0.2646, 0.0205, 0.7603], ["O", 0.741, 0.091, 0.6687], ["Ta", 0.1829, 0.9255, 0.9068], ["O", 0.0998, 0.8294, 0.7069], ["O", 0.5409, 0.3498, 0.8079], ["O", 0.2807, 0.089, 0.6294], ["O", 0.3966, 0.891, 0.6035], ["Ta", 0.2697, 0.1937, 0.7756], ["O", 0.8585, 0.7777, 0.7839], ["O", 0.0325, 0.4494, 0.6015], ["Ta", 0.7476, 0.7403, 0.736], ["O", 0.9589, 0.7617, 0.9573], ["O", 0.8418, 0.2322, 0.6097], ["Si", 0.3268, 0.1749, 0.5894], ["O", 0.221, 0.9201, 0.5364], ["O", 0.3726, 0.3666, 0.4382], ["O", 0.5181, 0.9498, 0.7998], ["Ta", 0.8564, 0.058, 0.6219], ["O", 0.0267, 0.2987, 0.5167], ["O", 0.6987, 0.22, 0.8513], ["O", 0.3099, 0.8983, 0.8657], ["O", 0.3586, 0.7358, 0.7582], ["O", 0.2053, 0.2862, 0.8236], ["O", 0.2591, 0.0213, 0.9505], ["Ta", 0.6545, 0.6405, 0.9095], ["Ta", 0.0545, 0.9585, 0.5387], ["Si", 0.666, 0.6446, 0.6334], ["Si", 0.9738, 0.2574, 0.7642], ["O", 0.7368, 0.9143, 0.7273], ["Ta", 0.732, 0.0856, 0.7294], ["O", 0.6502, 0.5293, 0.8614], ["O", 0.0491, 0.1917, 0.969], ["O", 0.6179, 0.1205, 0.4536], ["Si", 0.298, 0.9416, 0.637], ["O", 0.7091, 0.7224, 0.6748], ["O", 0.95, 0.3988, 0.7518], ["Si", 0.0298, 0.1609, 0.9188], ["O", 0.1866, 0.789, 0.9427], ["O", 0.1276, 0.8246, 0.7879], ["Si", 0.4647, 0.6349, 0.7691], ["O", 0.9277, 0.8414, 0.5414], ["O", 0.2349, 0.4427, 0.5168], ["O", 0.4705, 0.54, 0.4824], ["Si", 0.3917, 0.3622, 0.925], ["Ta", 0.1349, 0.5782, 0.6163], ["Ta", 0.8446, 0.1246, 0.8423], ["O", 0.8914, 0.1595, 0.8992], ["O", 0.7358, 0.7448, 0.4909], ["Ta", 0.4285, 0.4557, 0.628], ["O", 0.694, 0.7242, 0.5892], ["O", 0.8775, 0.1734, 0.7353], ["O", 0.1091, 0.2157, 0.7505], ["O", 0.1621, 0.8803, 0.6259], ["O", 0.886, 0.4073, 0.6726], ["Ta", 0.4823, 0.9066, 0.8544], ["O", 0.7262, 0.5291, 0.9506], ["O", 0.2689, 0.6982, 0.4815], ["O", 0.5584, 0.7644, 0.8732], ["O", 0.6293, 0.1222, 0.9851], ["O", 0.7075, 0.3985, 0.7324], ["O", 0.552, 0.0519, 0.8732], ["O", 0.6009, 0.6988, 0.7623], ["O", 0.4944, 0.2975, 0.9543], ["O", 0.791, 0.7334, 0.9002], ["O", 0.7386, 0.5184, 0.6213], ["Ta", 0.5345, 0.36, 0.732], ["O", 0.7272, 0.0653, 0.7952], ["Ta", 0.5722, 0.1463, 0.8175], ["O", 0.5862, 0.1777, 0.7466], ["O", 0.7987, 0.2672, 0.483], ["Ta", 0.8629, 0.4017, 0.611], ["O", 0.936, 0.926, 0.6531], ["O", 0.4283, 0.9627, 0.4788], ["O", 0.4515, 0.4446, 0.8868], ["O", 0.5266, 0.6, 0.6407], ["O", 0.4212, 0.7407, 0.5399], ["Si", 0.8449, 0.4494, 0.7203], ["Ta", 0.738, 0.829, 0.5453], ["O", 0.3229, 0.9018, 0.6869], ["O", 0.222, 0.2222, 0.4791], ["O", 0.1277, 0.5936, 0.9827], ["Ta", 0.2441, 0.8607, 0.7413], ["O", 0.4288, 0.5028, 0.5713], ["O", 0.4651, 0.5199, 0.7365], ["O", 0.8429, 0.9438, 0.8617], ["O", 0.9715, 0.026, 0.8016], ["O", 0.9345, 0.249, 0.8141], ["O", 0.3199, 0.256, 0.8991], ["O", 0.0285, 0.6937, 0.6427], ["O", 0.0235, 0.0246, 0.4841], ["O", 0.5257, 0.3666, 0.6734], ["Si", 0.5258, 0.4657, 0.8419], ["O", 0.2708, 0.5131, 0.6469], ["Ta", 0.8857, 0.8775, 0.9189], ["Ta", 0.4112, 0.9186, 0.5405], ["O", 0.5522, 0.7015, 0.9556], ["O", 0.9228, 0.4708, 0.4717], ["O", 0.0037, 0.0615, 0.5827], ["O", 0.8833, 0.3707, 0.9848]]}, "structure_after_r2scan": {"lattice_angstrom": [[10.88, 0.0, 0.0], [0.0, 10.88, 0.0], [0.0, 0.0, 31.185]], "sites_fractional": [["Si", 0.9772, 0.9844, 0.4328], ["Si", 0.266, 0.2716, 0.4328], ["Si", 0.9964, 0.5195, 0.4284], ["Si", 0.2143, 0.7104, 0.4318], ["Si", 0.51, 0.0267, 0.4387], ["Si", 0.7261, 0.2238, 0.439], ["Si", 0.4659, 0.4858, 0.4339], ["Si", 0.768, 0.7782, 0.4384], ["Si", 0.116, 0.373, 0.3919], ["Si", 0.3731, 0.1265, 0.3923], ["Si", 0.1262, 0.8763, 0.3942], ["Si", 0.3657, 0.6219, 0.3883], ["Si", 0.6254, 0.3785, 0.3977], ["Si", 0.8668, 0.1263, 0.3923], ["Si", 0.616, 0.8776, 0.3969], ["Si", 0.8605, 0.6344, 0.39], ["Si", 0.9957, 0.2469, 0.3486], ["Si", 0.2505, 0.999, 0.3494], ["Si", 0.9992, 0.7529, 0.3487], ["Si", 0.2433, 0.4938, 0.3468], ["Si", 0.5019, 0.2533, 0.3501], ["Si", 0.7449, 0.9952, 0.3495], ["Si", 0.4989, 0.7509, 0.3498], ["Si", 0.7446, 0.4979, 0.3493], ["Si", 0.125, 0.125, 0.3053], ["Si", 0.375, 0.375, 0.3053], ["Si", 0.125, 0.625, 0.3053], ["Si", 0.375, 0.875, 0.3053], ["Si", 0.625, 0.125, 0.3053], ["Si", 0.875, 0.375, 0.3053], ["Si", 0.625, 0.625, 0.3053], ["Si", 0.875, 0.875, 0.3053], ["Si", 0.0, 0.0, 0.2617], ["Si", 0.25, 0.25, 0.2617], ["Si", 0.0, 0.5, 0.2617], ["Si", 0.25, 0.75, 0.2617], ["Si", 0.5, 0.0, 0.2617], ["Si", 0.75, 0.25, 0.2617], ["Si", 0.5, 0.5, 0.2617], ["Si", 0.75, 0.75, 0.2617], ["Si", 0.125, 0.375, 0.218], ["Si", 0.375, 0.125, 0.218], ["Si", 0.125, 0.875, 0.218], ["Si", 0.375, 0.625, 0.218], ["Si", 0.625, 0.375, 0.218], ["Si", 0.875, 0.125, 0.218], ["Si", 0.625, 0.875, 0.218], ["Si", 0.875, 0.625, 0.218], ["Si", 0.0, 0.25, 0.1744], ["Si", 0.25, 0.0, 0.1744], ["Si", 0.0, 0.75, 0.1744], ["Si", 0.25, 0.5, 0.1744], ["Si", 0.5, 0.25, 0.1744], ["Si", 0.75, 0.0, 0.1744], ["Si", 0.5, 0.75, 0.1744], ["Si", 0.75, 0.5, 0.1744], ["Si", 0.125, 0.125, 0.1308], ["Si", 0.375, 0.375, 0.1308], ["Si", 0.125, 0.625, 0.1308], ["Si", 0.375, 0.875, 0.1308], ["Si", 0.625, 0.125, 0.1308], ["Si", 0.875, 0.375, 0.1308], ["Si", 0.625, 0.625, 0.1308], ["Si", 0.875, 0.875, 0.1308], ["Si", 0.0043, 0.9946, 0.0856], ["Si", 0.2553, 0.2453, 0.0867], ["Si", 0.0023, 0.5008, 0.0875], ["Si", 0.2514, 0.7479, 0.0874], ["Si", 0.5008, 0.0025, 0.0874], ["Si", 0.7509, 0.2489, 0.0885], ["Si", 0.502, 0.4986, 0.0867], ["Si", 0.7585, 0.7455, 0.086], ["Si", 0.1322, 0.374, 0.0457], ["Si", 0.3863, 0.1326, 0.0402], ["Si", 0.1376, 0.8744, 0.0406], ["Si", 0.3739, 0.6209, 0.0435], ["Si", 0.6385, 0.3828, 0.044], ["Si", 0.8735, 0.1217, 0.0449], ["Si", 0.6315, 0.8775, 0.046], ["Si", 0.8958, 0.6335, 0.0407], ["Si", 0.985, 0.2676, 0.0071], ["Si", 0.298, 0.9721, 0.0005], ["Si", 0.0524, 0.7326, 0.991], ["Si", 0.2339, 0.5109, 0.999], ["Si", 0.5346, 0.2475, 0.9996], ["Si", 0.7215, 0.0285, 0.0016], ["Si", 0.4945, 0.7616, 0.006], ["Si", 0.7927, 0.4797, 0.0018], ["O", 0.8743, 0.8825, 0.4464], ["O", 0.2177, 0.2615, 0.5645], ["O", 0.8602, 0.6289, 0.7278], ["O", 0.4535, 0.6305, 0.8194], ["O", 0.7703, 0.9918, 0.5779], ["Si", 0.8923, 0.3681, 0.5044], ["O", 0.5946, 0.9163, 0.5361], ["O", 0.4055, 0.1076, 0.5548], ["O", 0.196, 0.6562, 0.5657], ["O", 0.3645, 0.3055, 0.7403], ["O", 0.4011, 0.8672, 0.9867], ["Si", 0.2044, 0.2483, 0.8769], ["O", 0.0969, 0.6221, 0.442], ["O", 0.0843, 0.3079, 0.8979], ["Si", 0.0559, 0.8552, 0.6549], ["O", 0.4154, 0.3032, 0.6096], ["O", 0.8231, 0.4225, 0.5465], ["Ta", 0.9676, 0.8794, 0.8154], ["Ta", 0.3452, 0.6052, 0.5208], ["O", 0.0201, 0.8377, 0.8728], ["Si", 0.1737, 0.3238, 0.5196], ["O", 0.0063, 0.0048, 0.9287], ["O", 0.4259, 0.1517, 0.8057], ["O", 0.1469, 0.1063, 0.8828], ["O", 0.7652, 0.9676, 0.9552], ["O", 0.3004, 0.4584, 0.9552], ["O", 0.2576, 0.0395, 0.7614], ["O", 0.7453, 0.102, 0.6627], ["Ta", 0.1646, 0.9202, 0.9115], ["O", 0.0947, 0.8512, 0.7048], ["O", 0.5344, 0.4087, 0.8016], ["O", 0.2843, 0.1116, 0.6286], ["O", 0.4015, 0.9115, 0.604], ["Ta", 0.2717, 0.2115, 0.7753], ["O", 0.8438, 0.8045, 0.7832], ["O", 0.0144, 0.4762, 0.5957], ["Ta", 0.7429, 0.7599, 0.7316], ["O", 0.9367, 0.776, 0.9593], ["O", 0.8542, 0.2497, 0.6101], ["Si", 0.3338, 0.1953, 0.5882], ["O", 0.2229, 0.9302, 0.5358], ["O", 0.3763, 0.3688, 0.4418], ["O", 0.5166, 0.9022, 0.8066], ["Ta", 0.8617, 0.0721, 0.6165], ["O", 0.0239, 0.3132, 0.5192], ["O", 0.6643, 0.1771, 0.8585], ["O", 0.2795, 0.8657, 0.8674], ["O", 0.3506, 0.7612, 0.7575], ["O", 0.2347, 0.287, 0.8284], ["O", 0.2541, 0.0151, 0.9517], ["Ta", 0.6569, 0.6318, 0.9186], ["Ta", 0.0566, 0.966, 0.5351], ["Si", 0.6529, 0.6503, 0.6297], ["Si", 0.9615, 0.2758, 0.7628], ["O", 0.7252, 0.9295, 0.7211], ["Ta", 0.7279, 0.1064, 0.7228], ["O", 0.6416, 0.5363, 0.8668], ["O", 0.0488, 0.1964, 0.9672], ["O", 0.6197, 0.1242, 0.4541], ["Si", 0.3008, 0.9646, 0.6361], ["O", 0.7052, 0.7172, 0.6722], ["O", 0.9456, 0.4151, 0.7471], ["Si", 0.0289, 0.17, 0.9168], ["O", 0.1541, 0.7936, 0.9482], ["O", 0.1146, 0.8464, 0.7861], ["Si", 0.4589, 0.662, 0.7674], ["O", 0.9315, 0.8477, 0.5404], ["O", 0.2273, 0.4616, 0.5138], ["O", 0.4698, 0.5519, 0.4815], ["Si", 0.3913, 0.3776, 0.9255], ["Ta", 0.1282, 0.5928, 0.6122], ["Ta", 0.8287, 0.1348, 0.8415], ["O", 0.8933, 0.1785, 0.8945], ["O", 0.7346, 0.7493, 0.4898], ["Ta", 0.4218, 0.4722, 0.6267], ["O", 0.7004, 0.7309, 0.5879], ["O", 0.8789, 0.1851, 0.7316], ["O", 0.1049, 0.24, 0.7578], ["O", 0.1659, 0.9026, 0.6248], ["O", 0.881, 0.4504, 0.6685], ["Ta", 0.4475, 0.8446, 0.8586], ["O", 0.7445, 0.5228, 0.9536], ["O", 0.2723, 0.7162, 0.4793], ["O", 0.5191, 0.7329, 0.893], ["O", 0.6267, 0.1353, 0.9853], ["O", 0.7051, 0.4429, 0.7306], ["O", 0.5065, 0.9948, 0.8793], ["O", 0.5971, 0.7152, 0.7576], ["O", 0.5006, 0.3249, 0.9553], ["O", 0.7706, 0.7438, 0.9003], ["O", 0.7051, 0.5137, 0.617], ["Ta", 0.5354, 0.3882, 0.7348], ["O", 0.7085, 0.073, 0.7893], ["Ta", 0.5602, 0.0714, 0.8254], ["O", 0.5955, 0.2112, 0.7301], ["O", 0.8023, 0.2669, 0.4822], ["Ta", 0.8501, 0.4191, 0.6076], ["O", 0.9375, 0.9423, 0.6493], ["O", 0.4324, 0.9711, 0.479], ["O", 0.431, 0.4577, 0.883], ["O", 0.5085, 0.6273, 0.6363], ["O", 0.4167, 0.7532, 0.5409], ["Si", 0.845, 0.4839, 0.7175], ["Ta", 0.7404, 0.8356, 0.5433], ["O", 0.319, 0.9285, 0.687], ["O", 0.2181, 0.2334, 0.4806], ["O", 0.1196, 0.5978, 0.9841], ["Ta", 0.2356, 0.8825, 0.7397], ["O", 0.4196, 0.5141, 0.5688], ["O", 0.4441, 0.5446, 0.7381], ["O", 0.822, 0.9585, 0.861], ["O", 0.9634, 0.0457, 0.8059], ["O", 0.8981, 0.2682, 0.81], ["O", 0.3254, 0.2574, 0.9058], ["O", 0.0322, 0.7127, 0.6405], ["O", 0.0264, 0.0321, 0.4808], ["O", 0.5127, 0.4044, 0.6761], ["Si", 0.5151, 0.5001, 0.8417], ["O", 0.2586, 0.5175, 0.643], ["Ta", 0.8696, 0.8838, 0.9185], ["Ta", 0.412, 0.9312, 0.54], ["O", 0.5697, 0.6868, 0.9688], ["O", 0.9191, 0.4765, 0.4706], ["O", 0.0083, 0.075, 0.5778], ["O", 0.8876, 0.3687, 0.9886]]}, "definitions": "The barrier for holes is the channel's valence edge less the insulator's, and that for electrons is the insulator's conduction edge less the channel's. By our own rule, the glass's valence edge passes over one filled level for every 20 anions, which in oxides usually puts it 0.2 to 0.7 eV under the highest, and with nitrogen can put it further. Its conduction edge passes over up to as many empty levels that are spread over fewer than ten atoms.", "run_times": ["r²SCAN and HSE06 on the channel's crystal in our DFT code (8 atoms): 26 s on 16 vCPUs (Intel Xeon).", "melt, quench and vibrations of the glass with PET-MAD, 6 runs (99 atoms): 1,942 to 2,043 s each on 4 vCPUs (AMD EPYC).", "r²SCAN relaxation of the glass in our DFT code, 6 runs (99 atoms): 217 to 488 s each on 16 vCPUs (AMD EPYC, Intel Xeon).", "levels of the glass in our DFT code, once with HSE06 and twice with dielectric-dependent PBE0, 6 runs (99 atoms): 219 to 528 s each on 16 vCPUs (AMD EPYC, Intel Xeon).", "melt and quench of the insulator on the channel with PET-MAD, 10 runs (213 atoms): 507 to 1,088 s each on 16 vCPUs (AMD EPYC, Intel Xeon).", "r²SCAN relaxation of the stack in our DFT code, 10 runs (213 atoms): 96 to 219 s each on 16 vCPUs (AMD EPYC, Intel Xeon)."]}